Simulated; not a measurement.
{"formula": "Ba4Ge3S9Cl2", "space_group": "P6_3", "property": "the gap and the moments in a hybrid functional", "method": {"name": "a hybrid functional, starting from the crystal as relaxed in r²SCAN+rVV10", "program": "dft", "settings": {"hybrid": "PBE0"}, "run_in": "PBE0", "as_run": ["The DFT code calculated the crystal as relaxed in r²SCAN+rVV10, with no atom moved, in PBE0, which has 25% exact exchange at every range, with the rest of exchange and correlation from PBE."], "in_general": "Bands and any moments are made self-consistent in the hybrid from the ground state's magnetic order, with atoms held and without spin–orbit coupling. The less a crystal screens, the more exact exchange it needs. In our tests against 125 nonmagnetic solids' measured gaps, HSE06 was mostly nearer where PBE0 gave under 5 eV, which averaged 0.5 too wide. PBE0 was nearer above. Beyond 6.5 eV both fell short. The DFT code gives the levels and the moments, and our own scripts find the band edges among them."}, "notes": ["The DFT code calculated the crystal as relaxed in r²SCAN+rVV10, with no atom moved, in PBE0, which has 25% exact exchange at every range, with the rest of exchange and correlation from PBE."], "structure": {"cell": {"a": 9.787, "c": 12.058}, "sites": [["Ba", "2b", "1/3", "2/3", 0], ["Ba", "6c", 0.076, 0.3294, 0.6836], ["Ge", "6c", 0.1154, 0.4459, 0.3524], ["S", "6c", 0.0707, 0.7535, 0.9393], ["S", "6c", 0.0863, 0.4241, 0.1738], ["S", "6c", 0.1147, 0.6635, 0.4164], ["Cl", "2a", 0, 0, 0.2196], ["Cl", "2b", "1/3", "2/3", 0.7411]], "relaxed_in": "r²SCAN+rVV10", "starting_structure": "a measured one from the Crystallography Open Database"}, "values": {"band_gap_by_PBE0_in_eV": 4.49}, "notes_on_the_results": {"notes": ["Band gap (PBE0): 4.49 eV, indirect, from M to Γ. The least direct gap is 4.53 eV, at Γ. r²SCAN+rVV10's own gap is 3.05 eV, and its least direct gap is 3.10 eV."]}, "run_times": {"this_calculation": ["PBE0 single point with band energies (36 atoms, 2×2×2 k-mesh, bands at 2 k-points): 38 s on 32 vCPUs (AMD EPYC)."]}}